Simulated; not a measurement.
{"formula": "C4H12O3Si", "space_group": "P2_1/c", "property": "band gap", "method": {"name": "HSE06, without phonons or spin–orbit coupling, but for the values that name the coupling", "program": "dft", "known_error": "In our tests on crystals of molecules or rare-gas atoms, HSE06's gap was 2 to 4.6 eV narrower than our G₀W₀'s and 3.8 narrower than one measured band gap, though 0.3 above one edge of absorption."}, "notes": ["Coordinates of k are in the reciprocal axes of the conventional cell."], "values": {"band_gap_eV": 6.66, "gap_type": "indirect", "valence_top_at": "zone-boundary point k = (0.5, 0, 0)", "conduction_bottom_at": "Γ", "least_direct_gap_eV": 6.69, "least_direct_gap_at": "Γ", "band_gap_with_spin_orbit_eV": 6.66}, "structure": {"cell": {"a": 7.151, "b": 8.208, "c": 11.909, "beta": 99.55}, "sites": [["H", "4e", -0.0039, 0.1429, 0.0277], ["H", "4e", 0.0266, 0.648, 0.002], ["H", "4e", 0.1222, 0.1408, 0.2145], ["H", "4e", 0.1784, 0.6234, 0.7589], ["H", "4e", 0.1745, 0.0062, 0.7629], ["H", "4e", 0.2843, 0.7317, 0.5944], ["H", "4e", 0.285, 0.5644, 0.3986], ["H", "4e", 0.3333, 0.6336, 0.9375], ["H", "4e", 0.3656, 0.1113, 0.2644], ["H", "4e", 0.356, 0.1053, 0.5736], ["H", "4e", 0.4168, 0.0461, 0.8111], ["H", "4e", 0.4143, 0.1863, 0.0939], ["Si", "4e", 0.2209, 0.2331, 0.9033], ["C", "4e", 0.0111, 0.7329, 0.5415], ["C", "4e", 0.2249, 0.1074, 0.2902], ["C", "4e", 0.2782, 0.0366, 0.8382], ["C", "4e", 0.4022, 0.2138, 0.5317], ["O", "4e", 0.1722, 0.7012, 0.6276], ["O", "4e", 0.1851, 0.5537, 0.8269], ["O", "4e", 0.4182, 0.6826, 0.0028]], "relaxed_in": "r²SCAN+rVV10", "starting_structure": "a measured one from the Crystallography Open Database"}, "ground_state": {"method": "r²SCAN+rVV10", "program": "dft", "energy_above_hull_meV_per_atom": 355, "band_gap_eV": 5.47, "magnetic_order": "none"}, "notes_on_the_results": {"notes": ["Spin–orbit coupling doesn't change the gap in r²SCAN on this structure, and so is taken not to change HSE06's.", "The remaining notes are on the crystal's structure and ground state.", "Its volume ends 5% smaller than in the measured structure from which it began. The calculation leaves out thermal and zero-point expansion."]}, "run_times": {"this_property": ["HSE06 single point with band energies (80 atoms, 12 k-points, bands at 7 k-points): 40 s on 32 vCPUs (Intel Xeon).", "r²SCAN single point, 2 runs (80 atoms): 9 s (18 k-points) and 25 s (72 k-points) on 16 vCPUs (Intel Xeon).", "r²SCAN single point with band energies, 3 runs (80 atoms, 18 k-points): from 12 s (bands at 8 k-points) to 31 s (bands at 69 k-points) on 16 vCPUs (Intel Xeon), summing to 72 s.", "r²SCAN+SOC single point with band energies (80 atoms, 18 k-points, with a search for the band edges over many further k-points): 53 s on 16 vCPUs (Intel Xeon).", "Together these used 64 vCPU-minutes.", "Of these, the runs added for a study of the band edges with spin–orbit coupling (methods run: r²SCAN, r²SCAN+SOC) used 42 vCPU-minutes.", "A calculation may also rest on runs that weren't added for it."]}}